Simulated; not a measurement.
{"formula": "Pd5RhTe12", "space_group": "C2/m", "property": "electric field gradients and quadrupole couplings", "method": {"name": "r²SCAN+rVV10", "program": "our DFT code", "known_error": "In our tests on 74 crystals, 83 quadrupole couplings of various elements lay typically 10% from the measured ones, and within 25% four times in five, though small ones can be far off."}, "notes": ["The gradients are for atoms at rest. Vzz is the tensor's principal value of largest size. A coupling is the size of eQVzz/h, for the isotope's tabulated quadrupole moment Q (Stone, IAEA, INDC(NDS)-0833, 2021). A site's number counts its element's sites in the structure's order.", "Spin–orbit coupling is left out, which can move the gradients at and beside Te. In our tests it moved some heavy elements' by next to nothing, and Bi's in Bi₂Se₃ by over half.", "At Rh, Te1, Te2, Te3 and Te4, a coarser mesh of k-points may change the gradient by up to a quarter, or by 0.04 × 10²¹ V/m² where it is small."], "caution": "Some of these results are doubtful; see the notes after them.", "structure": {"cell": {"a": 6.931, "b": 12.007, "c": 11.266, "beta": 101.6}, "sites": [["Pd", "2a", 0, 0, 0], ["Pd", "4g", 0, 0.3336, 0], ["Pd", "4h", 0, 0.1666, 0.5], ["Rh", "2d", 0, 0.5, 0.5], ["Te", "4i", 0.1317, 0, 0.3774], ["Te", "4i", 0.2925, 0, 0.8732], ["Te", "8j", 0.1242, 0.3359, 0.3775], ["Te", "8j", 0.2081, 0.1663, 0.126]], "relaxed_in": "r²SCAN+rVV10", "starting_structure": "a calculated one from the Alexandria database"}, "values": {"sites": {"Pd1": {"Vzz_1e21_V_per_m2": 2.6, "asymmetry": 0.04, "Vzz_axis": "at 60° to its shortest bond (to Te)", "isotope": "105Pd", "quadrupole_coupling_size_MHz": 41.4, "highest_NQR_line_MHz": 12.4}, "Pd2": {"Vzz_1e21_V_per_m2": 2.6, "asymmetry": 0.05, "Vzz_axis": "at 58° to its shortest bond (to Te)", "isotope": "105Pd", "quadrupole_coupling_size_MHz": 41.5, "highest_NQR_line_MHz": 12.4}, "Pd3": {"Vzz_1e21_V_per_m2": 2.61, "asymmetry": 0.01, "Vzz_axis": "at 60° to its shortest bond (to Te)", "isotope": "105Pd", "quadrupole_coupling_size_MHz": 41.6, "highest_NQR_line_MHz": 12.5}, "Rh": {"Vzz_1e21_V_per_m2": 3.54, "asymmetry": 0.03}, "Te1": {"Vzz_1e21_V_per_m2": -12.7, "asymmetry": 1.0}, "Te2": {"Vzz_1e21_V_per_m2": 7.96, "asymmetry": 0.07}, "Te3": {"Vzz_1e21_V_per_m2": 12.6, "asymmetry": 0.99}, "Te4": {"Vzz_1e21_V_per_m2": 6.78, "asymmetry": 0.08}}}, "ground_state": {"method": "r²SCAN+rVV10", "program": "our DFT code", "energy_above_hull_meV_per_atom": 30, "magnetic_order": "none"}, "notes_on_the_results": {"notes": ["At Pd3, a coarser mesh of k-points changes the gradient by 5%.", "By Löwdin's projections, Pd1's d orbitals hold 9.15 electrons, and dxy + dx²−y² − (dxz + dyz)/2 − dz² is −0.02, with z along the axis of Vzz; Pd2's d orbitals hold 9.15 electrons, and dxy + dx²−y² − (dxz + dyz)/2 − dz² is −0.02, with z along the axis of Vzz; Pd3's d orbitals hold 9.15 electrons, and dxy + dx²−y² − (dxz + dyz)/2 − dz² is −0.03, with z along the axis of Vzz. These counts move charge from anions to cations, so they compare only between sites with like neighbours, and to about 0.03 electron. A positive imbalance makes Vzz more positive, but uneven p orbitals, which aren't counted, often outweigh it.", "The gradient at Pd1, Pd2 and Pd3 is what is left of large parts that cancel. In our repeats of gradients over 0.3 × 10²¹ V/m² that passed our other checks, our DFT code's and VASP's sizes differed by over a quarter at 3 of 36 sites of Pd and 12 of 55 of Pt.", "Where the asymmetry is near 1, Vzz's sign and axis say little."]}, "run_times": {"this_property": ["Our DFT code, r²SCAN+rVV10 single point with electric field gradients, 2 runs (18 atoms): 21 s (192 k-points) and 1.8 min (432 k-points) on 16 vCPUs.", "Our DFT code, r²SCAN+rVV10 single point (18 atoms, 192 k-points): 32 s on 16 vCPUs (AMD EPYC).", "Together these used 42 vCPU-minutes."]}}